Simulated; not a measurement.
{"formula": "BaZnMn2F8", "space_group": "P2/m", "property": "magnetocrystalline anisotropy and orbital moments", "method": {"name": "r²SCAN with spin–orbit coupling, in the projected form, by second variation", "program": "dft", "known_error": "On insulators with first-row d³ or high-spin d⁵ ions in our tests, it missed the measured anisotropy by up to 0.35 meV per magnetic atom. On eight of those in the DFT code, second variation missed by up to 0.13 meV, which was half of that crystal's measured value, and gave the wrong sign for one with a tiny anisotropy. r²SCAN has no unique form for spins that can tilt. On 60 random magnets with small cells, in the DFT code but with older PAW data and coarser k-meshes, the spin–orbit part in its multicollinear form, which we trust less, differed from the projected form's by a median of 21%, and had the other sign for 6. In the projected form, second variation came within 10% of self-consistent runs for 56 of the 58 of those that had both."}, "notes": ["These values belong to the calculated collinear order, which may well not be the real one, and another order would have others.", "The anisotropy is for 0 K, and includes the dipolar energy. We haven't tested the orbital moments against measurements.", "An element's sites are numbered as they come in the structure.", "The remaining notes are on the crystal's structure and ground state.", "In our tests on five chlorides and bromides, the gap in r²SCAN with a U was up to 1.5 eV too narrow. We have tested no fluoride, whose gap may be several eV too narrow.", "r²SCAN+U can choose the wrong magnetic order, or give one to a crystal that really has none."], "caution": "Some of these results are doubtful; see the notes after them.", "structure": {"cell": {"a": 4.843, "b": 7.019, "c": 5.118, "beta": 92.03}, "sites": [["Ba", "1a", 0, 0, 0], ["Zn", "1b", 0, 0.5, 0], ["Mn", "2l", 0.5, 0.2702, 0.5], ["F", "2m", 0.4235, 0, 0.722], ["F", "2n", 0.3256, 0.5, 0.7278], ["F", "4o", 0.1665, 0.2987, 0.238]], "relaxed_in": "r²SCAN+U (U = 1.7 eV on Mn)", "starting_structure": "a calculated one from the Alexandria database"}, "values": {"anisotropy_constant_MJ_per_m3": 0.067, "anisotropy_energy_meV_per_magnetic_atom": 0.036, "easy_axis": "[0.98 0 1]", "hard_axis": "b", "direction_is_clear_of_the_known_error": false, "orbital_moments_μB": {"spins along [0.98 0 1]": {"Mn": 0.001}, "spins along [1 0 −0.87]": {"Mn": 0.002}}}, "ground_state": {"method": "r²SCAN+U", "program": "dft", "energy_above_hull_meV_per_atom": 101, "magnetic_order": "antiferromagnetic"}, "notes_on_the_results": {"notes": ["In the calculated order, spins are opposed in all of the Mn–Mn pairs at 3.23 Å and in all at 3.79 Å. The real crystal's pattern can be another.", "Spin–orbit coupling is added to the collinear state by second variation. In r²SCAN the spin moments within atomic spheres are Mn ±4.20, F3 ±0.03 μB. This calculation leaves out the U, so its moments and gap differ from the ground state's. Without spin–orbit coupling, and on a rough k-mesh, the gap is about 2.9 eV.", "The easiest direction comes out as [0.98 0 1]. Spins along [1 0 −0.87] cost 0.0361 meV per magnetic atom more, and along b, the hardest, 0.1252. The barrier between the first two is K = 0.067 MJ/m³, to within about 0.002 from the k-points and their smearing. K is less than semilocal functionals usually miss by in an insulator, so which direction is easier isn't settled.", "In meV per magnetic atom, the energy along [1 0 −0.87] less that along [0.98 0 1] is made of +0.0254 from spin–orbit coupling in second variation and +0.0107 from the dipolar fields between the atoms (without a sample's shape). Half the change in each element's spin–orbit energy is Ba +0.0037, Zn +0.0015, Mn +0.0313, F −0.0102. That splits what two elements cause together equally between them, and would add up to the first part if second order were exact.", "Orbital moments are means over a site's atoms, projected on orthogonalised (Löwdin) atomic orbitals, in second variation, and positive where parallel to the atom's spin.", "The dipolar part is summed over the spin density of the run without spin–orbit coupling. It leaves out each atom's field on itself, taking an atom to be all the points that lie nearest to it. With touching spheres as the atoms, it would be −0.0085 meV per magnetic atom, in place of +0.0107.", "In its projected form, r²SCAN sees the spin density only along the direction that is being tested, so a tilt of the spins away from that direction has no exchange field.", "The finest k-mesh has 480 points, with a smearing of 0.05 eV. The directions are compared by their free energies at that smearing. The PAW data and the cutoff, of 627 eV, are the defaults of the DFT code."]}, "run_times": {"this_property": ["r²SCAN single point (12 atoms, 60 k-points, spin-polarised): 30 s on 4 vCPUs (Intel Xeon).", "NumPy and SciPy, dipolar sum over the spin density: 11 s on 4 vCPUs (Intel Xeon).", "r²SCAN single point with force-theorem magnetic anisotropy, continued from the converged state (12 atoms, 60 k-points, 480-point k-mesh for the non-self-consistent bands, spin-polarised): 4.4 min on 4 vCPUs (Intel Xeon).", "Together these used 20 vCPU-minutes."]}}